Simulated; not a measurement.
{"formula": "Ag6SnTe4", "space_group": "Fmm2", "property": "band gap", "method": {"name": "HSE06, without phonons or spin–orbit coupling, but for the values that name the coupling", "program": "dft", "known_error": "In our tests on 80 compounds of Cu or Ag, HSE06 missed the measured gap by 0.35 eV on average, and was usually too narrow."}, "notes": ["HSE06's band edges were sought on its k-mesh, at points where the ground state's bands lie at or near their edges, and where its own levels pointed to a narrower gap. So a place that symmetry doesn't fix is usually taken from those bands, and is only rough.", "The change that spin–orbit coupling makes to the gap is from HSE06 made self-consistent with it.", "Coordinates of k are in the reciprocal axes of the conventional cell.", "The remaining notes are on the crystal's structure and ground state.", "r²SCAN+rVV10 puts Cu's and Ag's filled d levels too high, so such a compound's gap is typically 0.6 to 1.1 eV too narrow, and can close."], "caution": "Some of these results are doubtful; see the notes after them.", "structure": {"cell": {"a": 9.645, "b": 10.771, "c": 10.615}, "sites": [["Ag", "8b", 0.25, 0.25, 0], ["Ag", "8c", 0, 0.1394, 0.1121], ["Ag", "8d", 0.1472, 0, 0.8942], ["Sn", "4a", 0, 0, 0.4594], ["Te", "8c", 0, 0.2346, 0.8492], ["Te", "8d", 0.2411, 0, 0.644]], "relaxed_in": "r²SCAN+rVV10", "starting_structure": "a calculated one from the Alexandria database"}, "values": {"band_gap_eV": 0.28, "gap_type": "indirect", "valence_top_at": "near k = (0.46, 0, 1)", "conduction_bottom_at": "zone-boundary point k = (0, 0, 1)", "least_direct_gap_eV": 0.51, "least_direct_gap_at": "Γ", "band_gap_with_spin_orbit_eV": 0.23, "least_direct_gap_with_spin_orbit_eV": 0.39}, "ground_state": {"method": "r²SCAN+rVV10", "program": "dft", "energy_above_hull_meV_per_atom": 75, "band_gap_eV": 0.0, "band_gap_with_spin_orbit_eV": 0.0, "magnetic_order": "none"}, "notes_on_the_results": {"notes": ["In so narrow a gap the coupling may have inverted the bands, which this calculation doesn't check."]}, "run_times": {"this_property": ["HSE06 single point with band energies, 6 runs (11 atoms): from 26 s (3×3×3 k-mesh, bands at 4 k-points) to 56 s (4×4×4 k-mesh, bands at 4 k-points) on 16 vCPUs (AMD EPYC), summing to 3.9 min.", "HSE06 single point, 3 runs (11 atoms): from 17 s (3×3×3 k-mesh) to 45 s (4×4×4 k-mesh) on 16 vCPUs (AMD EPYC), summing to 84 s.", "HSE06+SOC single point with band energies, 3 runs (11 atoms, 45 k-points): from 2.7 min (bands at 2 k-points) to 3.6 min (bands at 4 k-points) on 32 vCPUs (AMD EPYC), summing to 10 min.", "Together these used 6.7 vCPU-hours."]}}